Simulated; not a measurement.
{"formula": "Cs4KPu3Cl12", "space_group": "Im-3m", "property": "magnetic ordering temperature, exchange couplings and magnons", "method": {"name": "r²SCAN linear response, with a classical Monte Carlo", "program": "The DFT code and UppASD 6.0.2", "known_error": "Our tests had too few crystals with such spins to give its error, but a weak ferromagnet's temperature can be over ten times too high."}, "notes": ["These values belong to the calculated collinear order, which may well not be the real one, and another order would have others.", "The spins are turned slightly, with all the electrons free to relax, and the energy is mapped on E = −Σ J e·e over pairs of unit vectors, so a positive J favours parallel spins.", "The response is on a k-mesh of 125 points, with 212 empty bands and a smearing of 0.1 eV.", "The response leaves out the U with which the crystal was relaxed.", "The Curie–Weiss temperature is much rougher than an ordering temperature, and can have the wrong sign where couplings compete.", "The remaining notes are on the crystal's structure and ground state.", "In our tests, r²SCAN+U put plutonium's dihalides, Pu₂Cl₅ and Pu₂Br₅ 40 to 110 meV per atom below mixtures of the metal and the trihalide. That is doubtful, since a study of the phase diagram of Pu and PuCl₃ found no lower chloride (Los Alamos report LADC-5728).", "The ground state's moments on plutonium are the spins alone, without the orbital moments that spin–orbit coupling brings. The real moments on plutonium, and their order, may be quite different, and in many such metals they vanish.", "r²SCAN+U can choose the wrong magnetic order, or give one to a crystal that really has none."], "caution": "Some of these results are doubtful; see the notes after them.", "structure": {"cell": {"a": 11.333}, "sites": [["Cs", "8c", 0.25, 0.25, 0.25], ["K", "2a", 0, 0, 0], ["Pu", "6b", 0, 0.5, 0.5], ["Cl", "12d", 0.25, 0, 0.5], ["Cl", "12e", 0.2591, 0, 0]], "relaxed_in": "r²SCAN+U (U = 1 eV on Pu)", "starting_structure": "a calculated one from the Alexandria database"}, "values": {"curie_temperature_K": null}, "ground_state": {"method": "r²SCAN+U", "program": "dft", "energy_above_hull_meV_per_atom": 3, "magnetic_order": "ferromagnetic"}, "notes_on_the_results": {"notes": ["Because of the f moments of Pu, none of the figures below is given as a value.", "An oxide or a halide without a gap is often a false metal, whose couplings can be far from the real crystal's.", "In this calculation it is a metal. Its spins are Pu 5.66 μB, with what they induce around them. Spin–orbit coupling is left out, and the functional describes the f moments of Pu badly, so what follows may be far from the truth.", "The chief couplings in meV, each with the first atom's number of such neighbours: Pu–Pu +6.04 (4 at 5.67 Å), +0.03 (8 at 8.01 Å), +0.16 (1.33 at 11.33 Å), +0.11 (1.33 at 11.33 Å), +0.01 (3.33 at 11.33 Å).", "All of one atom's couplings add up to: Pu +24.5 meV. The model fades them out between 7 and 14 Å, and each sum is of the faded ones, though the chief couplings are given whole. Pairs that the crystal's symmetry relates have different couplings in this order, which no Heisenberg model on a rigid lattice would give. The couplings are therefore averaged for all but the magnons, and then add up to: Pu +24.5 meV.", "In the model this order is stable against every small turn, so no spiral, canting or other order lies lower.", "In a classical Monte Carlo (UppASD) it orders at 62 K, against 95 K in mean field. The Curie–Weiss temperature is +95 K.", "Magnons, by UppASD's linear spin-wave theory without anisotropy: their band is 17 meV wide, and the stiffness D of ħω = Dq² is 47 meV Å², the geometric mean of three principal values that run from 41 to 50. That is an exchange stiffness A of 0.44 pJ/m. The higher magnons would be broadened by the electrons' spin flips.", "The remaining notes are on the crystal's structure and ground state.", "The lowest calculated mixture of competing phases rests on the fitted energy of Pu, with which that metal's compounds can be off by 1 eV for each of its atoms. Alloys and other metal-rich compounds of Pu are left out in r²SCAN+U, and one of them might lower the mixture.", "An order of the f orbitals shifts atoms by up to 0.06 Å, which is averaged out in the structure that is given.", "The ground state's Fermi level lies about 0.2 eV above a gap of about 0.6 eV, with 2 electrons between them for every 20 atoms, and about 0.1 eV below a gap of about 0.8 eV, with 1 hole between them for every 20 atoms.", "The crystal comes out as a metal with its U, which suits insulators: a U favours moments, and an order of charges or orbitals that would open a gap can be missed."]}, "run_times": {"this_property": ["r²SCAN single point (20 atoms, 3×3×3 k-mesh, spin-polarised, light settings): 19 s on 16 vCPUs (AMD EPYC).", "r²SCAN single point with exchange couplings (20 atoms, 5×5×5 k-mesh, spin-polarised): 20 min on 32 vCPUs (Intel Xeon).", "UppASD, classical Heisenberg Monte Carlo temperature scan with the model's ground state and spin waves (3 spins and 87 couplings per cell, supercells of some thousands of spins): 17 s on 16 vCPUs (Intel Xeon).", "Together these used 11 vCPU-hours."]}}